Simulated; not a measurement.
{"series": "direct exchange between the top two layers, as the dopant changes (crystal: Si; face: (001)-2×1; cover: Cl; strain: strained by −1.5% in its plane)", "what_changes": "the dopant", "about": "These values are gathered from the members' own records, and the series may have further members that aren't given here. A pair of members is compared in the methods that have both. The methods disagree on it if two put it in opposite orders, each by more than any stated margin, and it's otherwise too close to tell if one is within that margin. Signs are counted likewise. A percentage is null where the mean size is within the margin. Agreement between methods doesn't show that they're right.", "quantities": [{"quantity": "the barrier from the lowest earlier minimum on the surface to the saddle, in eV", "methods_and_checks": ["Plane-wave PAW DFT on slabs in the DFT code, with no zero-point terms. A learned potential proposed the structures, r²SCAN+rVV10 converged them, and any other method is a single point on those. This sort of step hasn't been checked against measurements. Where 17 of our saddles' energies from the gas were set against experiments, mostly for small molecules on silicon and metals, r²SCAN+rVV10 was off by 0.38 eV on average (70% of their mean size), and too low in 16. On the same structures the error was 0.30 eV (55%) in rev-vdW-DF2, 0.28 eV (51%) in RPBE. RPBE has no dispersion term, so can put a state that dispersion binds, as it does a large adsorbed molecule, far too high. The methods' agreement is therefore also counted without it."], "members": [{"member": "C", "r²SCAN+rVV10": 3.45, "HSE06-D3(BJ)": 3.54, "rev-vdW-DF2": 3.23, "RPBE": 3.37}, {"member": "Ge", "r²SCAN+rVV10": 3.54, "HSE06-D3(BJ)": 3.68, "rev-vdW-DF2": 3.17, "RPBE": 3.21}, {"member": "Sn", "r²SCAN+rVV10": 2.8, "HSE06-D3(BJ)": 3.1, "rev-vdW-DF2": 2.41, "RPBE": 2.4}], "agreement": {"margin": 0.03, "all methods but RPBE": {"on_each_member's_sign": {"agree": 3, "disagree": 0}, "on_each_pair's_order": {"agree": 2, "disagree": 1}}, "all methods": {"on_each_member's_sign": {"agree": 3, "disagree": 0}, "on_each_pair's_order": {"agree": 2, "disagree": 1}}, "HSE06-D3(BJ) against r²SCAN+rVV10": {"on_each_member's_sign": {"agree": 3, "disagree": 0}, "on_each_pair's_order": {"agree": 3, "disagree": 0}, "mean_difference": 0.177, "mean_absolute_difference_as_percent_of_the_mean_size": 5.4, "mean_absolute_difference_in_changes_between_members_as_percent_of_their_mean_size": 28.4}, "rev-vdW-DF2 against r²SCAN+rVV10": {"on_each_member's_sign": {"agree": 3, "disagree": 0}, "on_each_pair's_order": {"agree": 2, "disagree": 1}, "mean_difference": -0.327, "mean_absolute_difference_as_percent_of_the_mean_size": 10.0, "mean_absolute_difference_in_changes_between_members_as_percent_of_their_mean_size": 23.0}, "RPBE against r²SCAN+rVV10": {"on_each_member's_sign": {"agree": 3, "disagree": 0}, "on_each_pair's_order": {"agree": 2, "disagree": 1}, "mean_difference": -0.27, "mean_absolute_difference_as_percent_of_the_mean_size": 8.3, "mean_absolute_difference_in_changes_between_members_as_percent_of_their_mean_size": 43.2}}}, {"quantity": "the largest rise on the whole way from the reactants to the products, any desorption included, in eV", "methods_and_checks": ["Plane-wave PAW DFT on slabs in the DFT code, with no zero-point terms. A learned potential proposed the structures, r²SCAN+rVV10 converged them, and any other method is a single point on those. This sort of step hasn't been checked against measurements. Where 17 of our saddles' energies from the gas were set against experiments, mostly for small molecules on silicon and metals, r²SCAN+rVV10 was off by 0.38 eV on average (70% of their mean size), and too low in 16. On the same structures the error was 0.30 eV (55%) in rev-vdW-DF2, 0.28 eV (51%) in RPBE. RPBE has no dispersion term, so can put a state that dispersion binds, as it does a large adsorbed molecule, far too high. The methods' agreement is therefore also counted without it."], "members": [{"member": "C", "r²SCAN+rVV10": 3.45, "HSE06-D3(BJ)": 3.54, "rev-vdW-DF2": 3.23, "RPBE": 3.37}, {"member": "Ge", "r²SCAN+rVV10": 3.54, "HSE06-D3(BJ)": 3.68, "rev-vdW-DF2": 3.17, "RPBE": 3.21}, {"member": "Sn", "r²SCAN+rVV10": 2.8, "HSE06-D3(BJ)": 3.1, "rev-vdW-DF2": 2.41, "RPBE": 2.4}], "agreement": {"margin": 0.03, "all methods but RPBE": {"on_each_member's_sign": {"agree": 3, "disagree": 0}, "on_each_pair's_order": {"agree": 2, "disagree": 1}}, "all methods": {"on_each_member's_sign": {"agree": 3, "disagree": 0}, "on_each_pair's_order": {"agree": 2, "disagree": 1}}, "HSE06-D3(BJ) against r²SCAN+rVV10": {"on_each_member's_sign": {"agree": 3, "disagree": 0}, "on_each_pair's_order": {"agree": 3, "disagree": 0}, "mean_difference": 0.177, "mean_absolute_difference_as_percent_of_the_mean_size": 5.4, "mean_absolute_difference_in_changes_between_members_as_percent_of_their_mean_size": 28.4}, "rev-vdW-DF2 against r²SCAN+rVV10": {"on_each_member's_sign": {"agree": 3, "disagree": 0}, "on_each_pair's_order": {"agree": 2, "disagree": 1}, "mean_difference": -0.327, "mean_absolute_difference_as_percent_of_the_mean_size": 10.0, "mean_absolute_difference_in_changes_between_members_as_percent_of_their_mean_size": 23.0}, "RPBE against r²SCAN+rVV10": {"on_each_member's_sign": {"agree": 3, "disagree": 0}, "on_each_pair's_order": {"agree": 2, "disagree": 1}, "mean_difference": -0.27, "mean_absolute_difference_as_percent_of_the_mean_size": 8.3, "mean_absolute_difference_in_changes_between_members_as_percent_of_their_mean_size": 43.2}}}, {"quantity": "the reaction energy, in eV", "methods_and_checks": ["Plane-wave PAW DFT on slabs in the DFT code, with no zero-point terms. A learned potential proposed the structures, r²SCAN+rVV10 converged them, and any other method is a single point on those. This sort of step hasn't been checked against measurements. Where 17 of our saddles' energies from the gas were set against experiments, mostly for small molecules on silicon and metals, r²SCAN+rVV10 was off by 0.38 eV on average (70% of their mean size), and too low in 16. On the same structures the error was 0.30 eV (55%) in rev-vdW-DF2, 0.28 eV (51%) in RPBE. RPBE has no dispersion term, so can put a state that dispersion binds, as it does a large adsorbed molecule, far too high. The methods' agreement is therefore also counted without it."], "members": [{"member": "C", "r²SCAN+rVV10": 1.43, "HSE06-D3(BJ)": 1.4, "rev-vdW-DF2": 1.33, "RPBE": 1.3}, {"member": "Ge", "r²SCAN+rVV10": 0.35, "HSE06-D3(BJ)": 0.33, "rev-vdW-DF2": 0.31, "RPBE": 0.28}, {"member": "Sn", "r²SCAN+rVV10": -0.05, "HSE06-D3(BJ)": -0.02, "rev-vdW-DF2": -0.06, "RPBE": -0.12}], "agreement": {"margin": 0.03, "all methods but RPBE": {"on_each_member's_sign": {"agree": 2, "disagree": 0, "too_close_to_tell": 1}, "on_each_pair's_order": {"agree": 3, "disagree": 0}}, "all methods": {"on_each_member's_sign": {"agree": 2, "disagree": 0, "too_close_to_tell": 1}, "on_each_pair's_order": {"agree": 3, "disagree": 0}}, "HSE06-D3(BJ) against r²SCAN+rVV10": {"on_each_member's_sign": {"agree": 2, "disagree": 0, "too_close_to_tell": 1}, "on_each_pair's_order": {"agree": 3, "disagree": 0}, "mean_difference": -0.00667, "mean_absolute_difference_as_percent_of_the_mean_size": 4.4, "mean_absolute_difference_in_changes_between_members_as_percent_of_their_mean_size": 4.1}, "rev-vdW-DF2 against r²SCAN+rVV10": {"on_each_member's_sign": {"agree": 3, "disagree": 0}, "on_each_pair's_order": {"agree": 3, "disagree": 0}, "mean_difference": -0.05, "mean_absolute_difference_as_percent_of_the_mean_size": 8.2, "mean_absolute_difference_in_changes_between_members_as_percent_of_their_mean_size": 6.1}, "RPBE against r²SCAN+rVV10": {"on_each_member's_sign": {"agree": 3, "disagree": 0}, "on_each_pair's_order": {"agree": 3, "disagree": 0}, "mean_difference": -0.09, "mean_absolute_difference_as_percent_of_the_mean_size": 14.8, "mean_absolute_difference_in_changes_between_members_as_percent_of_their_mean_size": 4.1}}}]}